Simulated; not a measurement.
{"fragment": "H", "formula": "H", "covered_by": "tmm*, 2 in the cell, or 1.9 a nm²", "abbreviations": {"tmm": "trimethylenemethane, C4H6"}, "face": "RuAl(100)", "about": "Part of a network of reactions for the thermal atomic layer deposition of RuAl on itself. The slab was cut from the crystal at rev-vdW-DF2's lattice (a = 2.993 Å), and is 8.8 Å thick, with its lowest 57% of atoms held and Al outermost. In rev-vdW-DF2 it had the lowest surface energy of 8 endings of 5 low-index faces that aren't polar, each in its smallest cell, at chemical potentials midway between those of the film's equilibria with its two neighbouring solids. In rev-vdW-DF2's tests of this slab with Cl, CO and an adatom, a finer k-mesh than the energies' moved an energy of adsorption by up to 0.02 eV (0.9%), a wider cell (where the site was the same) by 0.02 eV (0.9%), and more held layers by 0.02 eV (1.2%), where the percentages are of those energies' mean size.", "method": "Plane-wave PAW DFT in our DFT code. rev-vdW-DF2 made the structures and vibrations, from starts that learned potentials proposed, and r²SCAN+rVV10, optB88-vdW and RPBE are single points on those structures. optB88-vdW is close kin to rev-vdW-DF2, so their agreement shows little. RPBE has no dispersion, so it binds large fragments too weakly, to the slab and to each other. A star marks what is adsorbed. Energies are electronic, with no zero-point energy unless they say so. PET-MAD ran with D3 dispersion. The slab is Al48Ru36, with its lowest 48 atoms held, in a cell of 1.07 nm² by 25 Å, with a dipole correction. Its k-mesh is 2×2 shifted for structures and 3×3 for energies, which are extrapolated from a Gaussian smearing of 0.2 eV. Each energy had a search for lower electronic states. rev-vdW-DF2's also tested for a magnet, and the other methods have spin only where it found one. In a bond or a structure the slab's atoms are marked (s) and the layer's (l), and z is from the slab's highest atom under the layer alone. Atoms count as bonded within 1.22 times the sum of their covalent radii plus 0.1 Å, and hollows of different stacking aren't told apart. Wavenumbers are with the slab held still, so by the reduced mass the stretch of a bond to one of its atoms is too low, by up to about half where that atom is much the lighter. The layer is held still too, so the stretch of a heavy atom's bond to one of its light atoms can be several times too low. The layer's copies are spectators, and whatever the equation names is added to them. Every structure has that same count, which stay whole on the slab but are arranged anew, and its energy is taken against the layer alone, as its own search arranged it, which needn't be the lowest way. What is added can squeeze the spectators into the rest of a small cell, which can cost more than on a wide face at this coverage. Only a metal atom that is added, bare or in a complex, may bond to spectators, and not if one of its ligands is their like. Any other bond to one counts as another species, and so as another step. Whether such a layer would form, or last at a process's temperature, isn't tested here.", "the_layer_alone_in_rev-vdW-DF2": {"copies_by_their_bonds": {"C to 1 Al (×3)": 2}}, "known_errors": ["Against 9 binding energies of H, O and small molecules on Ru, Rh and Ir, derived from measurements, the mean absolute error was 0.33 eV (29% of the mean size) in rev-vdW-DF2, 0.49 (43%) in r²SCAN+rVV10, 0.33 (29%) in optB88-vdW and 0.29 (25%) in RPBE. In rev-vdW-DF2, all of them were too strong. RPBE's error is mostly that of NH₃ and two alkanes, which it binds too weakly or not at all. In rev-vdW-DF2, 7 differences between them of over 0.2 eV (0.61 on average) were 25% off, and 100% had the right sign. So rev-vdW-DF2 missed our pass mark (0.2 eV and 25%, with differences under 50% off and 85% right in sign). Trends between faces are barely tested. No measured case had a halogen, a precursor or a large ligand, or was on Mo or a compound.", "That check is of clean faces. Among spectators only two values were checked, water's binding among O on Ru and CO's barrier to burning among O on Rh (with 0.44 of a layer, against the measured 0.5), and the mean absolute error was 0.18 eV (20% of the mean size) in rev-vdW-DF2, 0.33 (37%) in r²SCAN+rVV10, 0.18 (21%) in optB88-vdW and 0.27 (30%) in RPBE. These are too few for a pass.", "A lower arrangement may exist. A fragment that is no step's reactant has seldom had such a start.", "Of 161 random states and tops on covered faces, a search twice as long from another seed found one lower by over 0.1 eV for 29 (18%), by 1.12 eV at most, and only a higher one for 25. It found one for 1 of the 2 that had none.", "In 14 random cases with no spin in the narrower cells, VASP's r²SCAN+rVV10 gave the saddles' heights over their two ends within 0.008 eV of this program's on average (1.0% of their mean size), and 0.04 eV at worst."], "search": "The learned potential PET-MAD relaxed 56 starts, and then 32 changes to the lowest. One more had DFT's state on the clean face, held while the spectators settled. Another learned potential relaxed the lowest again. DFT relaxed 5 of the proposed structures.", "reaction": "0.5 H2(g) → H*", "its_energy_eV": {"covered": {"rev-vdW-DF2": -0.18, "r²SCAN+rVV10": -0.11, "optB88-vdW": -0.24, "RPBE": -0.12, "range": "0.13 eV, 80% of their mean size (0.13 eV without RPBE)", "signs": "agree"}, "clean": {"rev-vdW-DF2": -0.19, "r²SCAN+rVV10": -0.1, "optB88-vdW": -0.25, "RPBE": -0.16}}, "rise_from_the_clean_face_eV": {"rev-vdW-DF2": 0.01, "r²SCAN+rVV10": -0.01, "optB88-vdW": 0.0, "RPBE": 0.04, "range": "0.05 eV, of values near zero (0.02 eV without RPBE)", "signs": "too near zero to tell"}, "in_rev-vdW-DF2": {"bonded": "H to 1 Al", "bonded_on_the_clean_face": "H to 1 Al", "bonds_to_the_slab_Å": {"H1–Al(s)": [1.62]}, "bader_charge_e": -0.76, "work_function_eV": {"the_layer_alone": 3.76, "with_it": 4.04}, "wavenumbers_cm-1": "482 486 1680", "to_the_nearest_spectators_Å": ["H1–H(l) 3.30", "H1–H(l) 3.31"], "structure_Å": "H1 0.00 0.00 1.65; Al(s) 0.00 0.01 0.03; H(l) -3.22 0.26 2.33; H(l) 1.47 -2.88 2.33"}, "run_times": ["a search for a fragment's layers with the learned potential PET-MAD (144 atoms): 2,945 s on 16 vCPUs (AMD EPYC).", "anneals by molecular dynamics, and relaxations with a learned potential, and not DFT (104 atoms): 141 s on one shared H100.", "relaxations with a learned potential, and not DFT, 2 runs (104 to 105 atoms): 1 s each on one shared H100.", "rev-vdW-DF2 relaxation of a slab in our DFT code, 10 runs (104 to 105 atoms): 49 to 90 s each on 16 vCPUs (AMD EPYC, Intel Xeon).", "rev-vdW-DF2 single point on a slab in our DFT code, with a search for lower electronic states, 5 runs (104 to 105 atoms): 25 to 725 s each on 16 vCPUs (AMD EPYC, Intel Xeon).", "a search for a fragment's poses with the learned potential PET-MAD (85 atoms): 38 s on 16 vCPUs (AMD EPYC).", "a search for a fragment's poses among spectators with the learned potential PET-MAD (105 atoms): 164 s on 16 vCPUs (AMD EPYC).", "a search for spectators' places around a held fragment with the learned potential PET-MAD (105 atoms): 97 s on 16 vCPUs (AMD EPYC).", "r²SCAN+rVV10 single point on a slab in our DFT code, with a search for lower electronic states, 2 runs (104 to 105 atoms): 114 to 363 s each on 16 vCPUs (AMD EPYC, Intel Xeon).", "optB88-vdW single point on a slab in our DFT code, with a search for lower electronic states, 2 runs (104 to 105 atoms): 67 to 123 s each on 16 vCPUs (Intel Xeon).", "RPBE single point on a slab in our DFT code, with a search for lower electronic states, 2 runs (104 to 105 atoms): 40 to 77 s each on 16 vCPUs (AMD EPYC, Intel Xeon).", "rev-vdW-DF2 force constants of an adsorbate by finite differences in our DFT code (105 atoms): 76 s on 16 vCPUs (AMD EPYC)."]}